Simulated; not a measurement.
{"formula": "TbMo6Se8", "space_group": "R-3", "property": "core-level shift in X-ray photoemission", "of": {"line": "Mo 3d", "reference": "molybdenum, in space group 229"}, "method": {"name": "r²SCAN without spin–orbit coupling, with a core electron lifted to the Fermi level on one atom in a supercell of 30 atoms, and the valence electrons relaxed (ΔSCF). Our own script subtracts the reference crystal's result", "program": "VASP 6.6.1", "known_error": "In our tests on 43 lines of metals it missed the measured shifts by 0.3 eV on average, and Pd's and Pt's in intermetallics were about 0.6 too high."}, "notes": ["A positive shift is a higher binding energy than the reference's. The initial-state part is from the level's depth in the ground state, and the screening part is positive where the hole is screened less well than in the reference. Satellites, vibrations and surfaces are left out.", "The level's depth is from the crystal's own cell, and the screening part from two runs of the supercell with the same settings, with the hole and without. There the hole's atom is a species of its own, and the others may have softer PAW files.", "The reference was calculated at its measured structure.", "The remaining notes are on the crystal's structure and ground state.", "Tb is calculated as trivalent, with its 4f electrons held in the core, so their moment and levels are left out. Its PAW file is pslibrary's, regenerated with an added f projector that was set by agreement with VASP."], "values": {"binding_energy_from_the_fermi_level_eV": 227.36, "binding_energy_shift_eV": -0.54, "initial_state_part_eV": -0.49, "screening_part_eV": -0.06, "counted_from": "the Fermi level", "reference_counted_from": "the Fermi level"}, "structure": {"cell": {"a": 9.507, "c": 11.843}, "sites": [["Tb", "3a", 0, 0, 0], ["Mo", "18f", 0.0172, 0.1693, 0.4065], ["Se", "6c", 0, 0, 0.2375], ["Se", "18f", 0.0053, 0.627, 0.7487]], "relaxed_in": "r²SCAN", "starting_structure": "a calculated one from the Materials Project"}, "ground_state": {"method": "r²SCAN", "program": "our DFT code", "energy_above_hull_meV_per_atom": 10, "magnetic_order_without_4f_moments": "none"}, "notes_on_the_results": {"notes": ["The remaining notes are on the crystal's structure and ground state.", "The ground state's Fermi level lies about 0.2 eV below a gap of about 0.9 eV, with 1 hole between them for every 15 atoms."]}, "run_times": {"this_property": ["VASP, r²SCAN ground state with its core levels, 2 runs: 26 s (1 atom, 24×24×24 k-mesh) and 5.0 min (15 atoms, 320 k-points) on 16 vCPUs (AMD EPYC).", "VASP, r²SCAN ΔSCF core-level binding energy from a ground state and a core-hole run, 2 runs: 4.3 min (27 atoms, 4×4×4 k-mesh) and 12 min (30 atoms, 50 k-points) on 16 vCPUs.", "Together these used 5.7 vCPU-hours.", "Its runs, timed or not, include those on its reference."]}}